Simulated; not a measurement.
{"formula": "Mn2TiTe6", "space_group": "C2/m", "property": "lattice thermal conductivity", "of": {"temperature_K": 600}, "method": {"name": "the phonons' Boltzmann equation with three-phonon, four-phonon and isotope scattering but none by electrons or spins, and wave-like tunnelling between branches, on forces from r²SCAN+rVV10", "program": "The DFT code, phono3py 4.13 and FourPhonon 1.3, with our own scripts for the force constants", "known_error": "In our tests near 300 K, some in PBEsol, crystals that were too anharmonic for this method or had imaginary modes came out at 0.3 to 4 times the measured value."}, "notes": ["The crystal is taken as perfectly ordered, and any mixing of its elements on one kind of site, as in a solid solution, would usually lower the conductivity, and greatly if their masses differ widely.", "The forces are those of the ferromagnetic state that was calculated, at 0 K. Heat that the spins carry is left out, and so is their scattering of phonons. That scattering would lower the lattice's part, above all where the spins are disordered. In r²SCAN+rVV10 the crystal has no gap, or one of under 0.1 eV. Heat that electrons carry, which is most of a good metal's, is left out, and so is their scattering of phonons. In our test, InAs, InSb and black phosphorus, whose calculated gaps are under 0.1 eV, came within 13% of their measured conductivities. Cu, TiC and θ-TaN came within 15% of the lattice's part in published calculations that have that scattering, but W was 4 times as high. Al was about 2 to 3.5 times as high as published even without it. TiN, HfN, TaC and NbC, which were checked for their high values, were 4 to 9 times as high as published lattice parts.", "An element's sites are numbered in the order in which the structure lists them.", "The supercells' electrons are smeared by 0.2 eV, which weakens any anomaly that comes from the Fermi surface.", "Wavevectors q are in the reciprocal axes of the conventional cell.", "The values leave out spin–orbit coupling.", "The remaining notes are on the crystal's structure and ground state.", "r²SCAN+rVV10 can give a metal moments that are too large, or that the real one lacks, and can choose the wrong order."], "caution": "Some of these results are doubtful; see the notes after them.", "structure": {"cell": {"a": 17.125, "b": 3.82, "c": 7.873, "beta": 106.31}, "sites": [["Mn", "4i", 0.3361, 0, 0.6719], ["Ti", "2a", 0, 0, 0], ["Te", "4i", 0.167, 0, 0.085], ["Te", "4i", 0.1715, 0, 0.5767], ["Te", "4i", 0.5008, 0, 0.7461]], "relaxed_in": "r²SCAN+rVV10", "starting_structure": "a guess, made by putting other elements into another crystal's structure, and relaxing or resizing it with learned potentials"}, "values": {"conductivity_W_per_m_K": null}, "ground_state": {"method": "r²SCAN+rVV10", "program": "dft", "energy_above_hull_meV_per_atom": 29, "magnetic_order": "ferromagnetic"}, "notes_on_the_results": {"notes": ["The conductivity isn't settled, since in displacements as large as thermal motion's at 600 K the cubic forces are 33.0% of the harmonic ones, and we trust force constants of the lattice at rest only up to 30%. Its phonons' widths are on average 4.2% of their frequencies. The fitted force constants give no imaginary phonon.", "The solution itself came to 1.41 W/(m K), as a mean over directions. That and the figures below may be far off, and count as no values. In our tests, crystals that were too anharmonic mostly came out at 0.4 to 0.9 times their measured conductivities, but CuI at 4 times. The force constants were fitted to the forces in 158 randomly displaced supercells, without the long-range forces of Born charges, which need a gap.", "By direction, the solution came to 0.91 W/(m K) along a, 2.29 along b and 0.72 along c, and its principal values are 0.42, 1.51 and 2.29. The lowest lies 31° from c. Across weak bonds the value is the least sure: in three layered crystals, other random supercells moved it by 11 to 24%, and the ratio of the best direction to the worst by up to 37%.", "The heat capacity is 1.49 MJ/(m³ K). In displacements as large as classical thermal motion's, the cubic forces are 33% of the harmonic ones. The strongest bonds set that figure, which says little of a loosely held atom. Over all the modes, most of which carry little heat, the phonons' widths are on average 4.2% of their frequencies, and would be 2.6% without four-phonon scattering. Four-phonon collisions make 19% of the scattering of those that carry the heat.", "Half of the heat is carried by phonons below 32 cm⁻¹, and nine tenths below 72, in a spectrum that reaches 249. Half is carried by free paths of over 15 nm, in modes that hold 1.9% of the heat capacity. Half is carried by phonons that are faster than 1.5 km/s, and half by those that live longer than 9.4 ps. These medians follow whichever modes still carry the heat, so more scattering can raise them. Those figures are of the mean over directions. In the worst one, half of the heat is carried by modes that hold 0.29% of the heat capacity, and the carriers' velocities have a median component that way of 0.94 km/s, and their lifetimes a median of 16 ps. In the best, those are 2.2%, 1.3 km/s and 6.9 ps.", "By frequency, in steps of 10 cm⁻¹ from zero, the shares of the heat are 5, 18, 24, 16, 10, 8, 8, 5 and 2%, with 4% above 90. By branch, counted from the lowest at each wavevector, the first 6 carry 20, 24, 26, 6, 6 and 4%, and the other 21 together 13%.", "These are the 8 modes with the largest shares of the heat on this mesh of 918 wavevectors, each with its number of equivalent wavevectors, its frequency, speed and lifetime, and their joint share: branch 3 at q = (0, 1/17, 1/9), ×4, 21 cm⁻¹, 3.0 km/s, 28 ps, 2.2%; branch 3 at q = (1/3, 1/17, 0), ×4, 25 cm⁻¹, 2.9 km/s, 23 ps, 2.0%; branch 3 at q = (0, 0, 1/9), ×2, 13 cm⁻¹, 2.9 km/s, 51 ps, 2.0%; branch 3 at q = (0, 1/17, 0), ×2, 17 cm⁻¹, 3.3 km/s, 33 ps, 1.8%; branch 3 at q = (1/3, 1/17, −1/9), ×4, 22 cm⁻¹, 2.5 km/s, 26 ps, 1.6%; branch 3 at q = (1/3, 0, 0), ×2, 20 cm⁻¹, 2.9 km/s, 29 ps, 1.6%; branch 2 at q = (0, 1/17, 1/9), ×4, 13 cm⁻¹, 1.9 km/s, 37 ps, 1.1%; branch 2 at q = (1/3, 0, −1/9), ×2, 9 cm⁻¹, 1.6 km/s, 57 ps, 0.9%. The modes nearest Γ also stand for the longer waves that the mesh misses, so their shares, and those of the lowest frequencies, depend on the mesh. The four-phonon rates are sampled at random, so the lifetime and share of a mode that is scattered mostly that way can be far off.", "It would be 30% higher without four-phonon scattering, the same with one isotope of each element, and 5% lower by relaxation times, which treat every collision as resisting the flow. Tunnelling between modes gives 8% of it, or 0.12 W/(m K), which is left out of the shares of the heat above. Our own correction for the longest sound waves, which phono3py's mesh samples poorly, gives 9% of the conductivity. In grains of 100 nm, whose walls scatter every phonon, it is 1.15 W/(m K), or 82% as much. That includes 0.12 W/(m K) of tunnelling, which was calculated again with the walls' scattering added to the modes' widths. Of the heat in those grains, tunnelling aside, half is carried below 36 cm⁻¹ and nine tenths below 76, and the lowest three branches carry 65%. With tunnelling, the conductivity within such a grain is 0.70 W/(m K) along a, 1.93 along b and 0.57 along c. Tunnelling isn't calculated again for the mean values without four-phonon scattering and with one isotope of each element, but is held at 0.12 W/(m K).", "By the fitted force constants, the lowest optical mode at Γ is 48 cm⁻¹, moving the atoms mostly along b, with 80% of its kinetic energy on Te (50% on Te3 and 25% on Te2) and 15% on Ti; and the lowest mode of the waves that double the cell, at q = (1, 0, 1/2), is 16 cm⁻¹, moving the atoms mostly along b, with 83% of its kinetic energy on Te (34% on Te3 and 25% on Te2) and 10% on Mn. Under 40 cm⁻¹ the fit can be off by tens of cm⁻¹, and can hide a weak instability. A mode can be low because its atoms are heavy, so these shares needn't show which atom is held most loosely.", "At 600 K its phonons are strongly damped. Heat then also shifts their frequencies, which is left out, and can change the value by a third or more.", "A separate calculation of its harmonic spectrum, by frozen waves, found no imaginary mode at its own wavevectors."]}, "run_times": {"this_property": ["Drawing of randomly displaced supercells: 2 s on 4 vCPUs (AMD EPYC).", "r²SCAN+rVV10 single point, 162 runs (spin-polarised): from 30 s (27 atoms, 3×3×3 k-mesh) to 2.4 min (45 atoms, 40 k-points) on 16 vCPUs, summing to 3.0 h.", "phono3py and FourPhonon, phonon Boltzmann transport with three-phonon scattering and randomly sampled four-phonon processes, after a fit of force constants to given forces (9 atoms, 918 three-phonon q-points): 4.6 min on 16 vCPUs (AMD EPYC).", "Together these used 49 vCPU-hours."]}}